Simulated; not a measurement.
{"formula": "K2Cu2UTe4", "space_group": "C2/m", "property": "magnetic ground state among collinear orders", "method": {"name": "r²SCAN+rVV10", "program": "dft", "known_error": "On compounds of Ce, Yb and the actinides in our tests, it told rightly whether a magnet has a net moment or is an antiferromagnet in 29 of 41, and gave moments to 30 of 43 that have no magnetic order. Its competing phases and elements may have used any of our builds. Put on one zero, their energies agreed within 0.13 meV per atom in nine of ten, but about one magnetic run in fifty ended in another state."}, "notes": ["The moments are spins alone, and a site's is that within a sphere whose radius is about 0.4 of its atom's shortest bond.", "A label such as Te1 counts that element's sites, in the structure's order.", "The values with spin–orbit coupling rest on a further run, with no atom moved and the spins started along c. All the others leave it out. A small change in an actinide's spin doesn't show that the coupling matters little.", "A partly filled 5f shell has several states in r²SCAN, and a calculation can end in one that is up to 0.1 eV per atom above the lowest, with another gap and another ranking of the magnetic orders. In our tests, r²SCAN's volumes for metals with moments on uranium ran from 4% too small to 7% too large.", "The moments on uranium are the spins alone, without the orbital moment, which opposes the spin and is usually as large or larger. The real moments on uranium, and their order, may be quite different, and in many such metals they vanish.", "DFT can miss strong correlation in the 5f bands of uranium, so the real states at the Fermi level may be quite different.", "The ground state's band edges weren't searched for again with spin–orbit coupling, so its gap with that may be too wide. The ground state's two gaps alone don't show whether spin–orbit coupling has inverted the bands.", "r²SCAN+rVV10 can give a metal moments that are too large, or that the real one lacks, and can choose the wrong order."], "caution": "Some of these results are doubtful; see the notes after them.", "values": {"magnetic_order": "antiferromagnetic", "kind_of_order_is_decided_in_this_method": true, "net_moment_μB_per_formula_unit": 0.0, "site_moments_μB": {"U": [2.27, -2.27], "Te1": [0.03, -0.03], "Te2": [0.05, -0.05]}, "with_spin_orbit": {"sizes_of_spin_moments_μB": {"U": 2.07}}, "without_it_on_the_same_k_points": {"sizes_of_spin_moments_μB": {"U": 2.28}}, "list_of_orders": [{"order": "spins opposed in none of the U–U pairs at 4.32 Å, all at 8.17 Å and none at 8.35 Å", "energy_meV_per_magnetic_atom": -13.5}, {"order": "the ground state's order (spins opposed in none of the U–U pairs at 4.32 Å, all at 8.17 Å and all at 8.35 Å)", "energy_meV_per_magnetic_atom": -13.5}, {"order": "spins opposed in all of the U–U pairs at 4.32 Å, half at 8.17 Å and all at 8.35 Å", "energy_meV_per_magnetic_atom": -1.6}, {"order": "spins opposed in all of the U–U pairs at 4.32 Å, half at 8.17 Å and none at 8.35 Å", "energy_meV_per_magnetic_atom": -1.6}, {"order": "parallel spins", "energy_meV_per_magnetic_atom": 0}]}, "structure": {"cell": {"a": 15.728, "b": 4.329, "c": 8.35, "beta": 109.8}, "sites": [["K", "4i", 0.1343, 0, 0.5596], ["Cu", "4i", 0.317, 0, 0.0073], ["U", "2a", 0, 0, 0], ["Te", "4i", 0.2037, 0, 0.1848], ["Te", "4i", 0.4774, 0, 0.2429]], "relaxed_in": "r²SCAN+rVV10", "starting_structure": "a calculated one from the Alexandria database"}, "ground_state": {"method": "r²SCAN+rVV10", "program": "dft", "energy_above_hull_meV_per_atom": 0}, "notes_on_the_results": {"notes": ["By their coarse meshes of k-points, the list's energies can be several meV off.", "Spins are parallel out to 4.33 Å, and opposed in all of the U–U pairs at 8.16 Å and in all at 8.35 Å.", "This is the lowest state found from eight collinear starts. The list's distances and energies, per U, are from rougher runs with fewer k-points, on the structure relaxed from parallel spins. With the two compared states relaxed and with the full k-points, this state lies 9.4 meV per U below parallel spins. The list leaves out further states, from −0.6 up."]}}